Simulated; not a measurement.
{"formula": "BaMgMnS3", "space_group": "Cmcm", "property": "effective masses", "method": {"name": "r²SCAN without spin–orbit coupling or phonons, as the bare bands' conductivity masses, averaged over each edge's carriers at 300 K", "program": "The DFT code and BoltzTraP2 26.3.1", "known_error": "We have no test on magnets, whose masses depend strongly on the functional."}, "notes": ["A carrier's mass is the harmonic mean over directions.", "The distance to the next band is the least at one k-point, among the states within 0.1 eV of the edge.", "The masses are averaged over magnetic domains.", "The moments are held in their order, which a real crystal may have lost at 300 K. Another order, even of nearly the same energy, can halve or double a heavy mass.", "The remaining notes are on the crystal's structure and ground state.", "r²SCAN can choose the wrong magnetic order, or give one to a crystal that really has none."], "caution": "The crystal's structure or ground state is in some doubt; see the notes after the results.", "structure": {"cell": {"a": 4.037, "b": 13.673, "c": 9.859}, "sites": [["Ba", "4c", 0, 0.2517, 0.25], ["Mg", "4a", 0, 0, 0], ["Mn", "4c", 0, 0.5276, 0.25], ["S", "4c", 0, 0.9345, 0.25], ["S", "8f", 0, 0.3733, 0.5555]], "relaxed_in": "r²SCAN", "starting_structure": "a calculated one from the Open Quantum Materials Database"}, "values": {"electron_mass_mₑ": 0.68, "electron_masses_by_direction_mₑ": {"along a": 0.48, "along b": 0.79, "along c": 0.95}, "electron_density_of_states_mass_mₑ": 0.69, "effective_density_of_conduction_states_at_300_K_per_cm3": 1.4e+19, "distance_to_the_next_conduction_band_of_its_spin_eV": 0.41, "hole_mass_mₑ": 2.8, "hole_masses_by_direction_mₑ": {"along c": 1.5, "along b": 3.5, "along a": 12}, "hole_density_of_states_mass_mₑ": 6.7, "effective_density_of_valence_states_at_300_K_per_cm3": 4.4e+20, "distance_to_the_next_valence_band_of_its_spin_eV": 0.0}, "ground_state": {"method": "r²SCAN", "program": "dft", "energy_above_hull_meV_per_atom": 51, "magnetic_order": "antiferromagnetic"}, "notes_on_the_results": {"notes": ["The magnetic cell is twice as large as the crystal's primitive cell. That folds the bands, so the next band can be the same one, brought from another wavevector.", "The remaining notes are on the crystal's structure and ground state.", "Without a U, the gap in r²SCAN of a compound with moments on an open d shell can be several times too narrow."]}, "run_times": {"this_property": ["r²SCAN single point with band energies, 7 runs (24 atoms, 72 k-points, spin-polarised): from 19 s (bands at 1 k-point) to 87 s (bands at 320 k-points) on 16 vCPUs (AMD EPYC), summing to 7.1 min.", "BoltzTraP2, band interpolation and Boltzmann transport (24 atoms, 14 bands, 731 irreducible k-points): 18 s on 4 vCPUs (AMD EPYC).", "Together these used 1.9 vCPU-hours."]}}